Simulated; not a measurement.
{"formula": "Al2S3", "space_group": "Cc", "property": "lattice thermal conductivity", "of": {"temperature_K": 600}, "method": {"name": "the phonons' Boltzmann equation with three-phonon, four-phonon and isotope scattering, and wave-like tunnelling between branches, on forces from r²SCAN", "program": "The DFT code, phono3py 4.13 and FourPhonon 1.3, with our own scripts for the force constants", "known_error": "In our test of r²SCAN near 300 K on 44 crystals that are bonded in three dimensions, it lay typically 13% above single crystals' measured values and 50% above polycrystals', and one in ten was off by a factor of 2."}, "notes": ["The conductivity is a mean over directions, for the perfect lattice as it is at 0 K, whether or not that survives to this temperature.", "The force constants were fitted to the forces in 142 randomly displaced supercells, with Born charges found by perturbation theory with r²SCAN.", "The strongest bonds set the cubic forces' share, which says little of a loosely held atom.", "The carriers' medians are weighted by the heat that each mode carries, and that of the free path needn't be the product of the other two. These medians follow whichever modes still carry the heat, so more scattering can raise them.", "Branches are counted from the lowest at each wavevector.", "The phonons' mesh has 990 wavevectors, and a listed mode's share of the heat is that of all its equivalent wavevectors together. The modes nearest Γ also stand for the longer waves that the mesh misses, so their shares, and those of the lowest frequencies, depend on the mesh. The four-phonon rates are sampled at random, so the lifetime and share of a mode that is scattered mostly that way can be far off.", "Tunnelling between branches is in the conductivity, and is left out of the shares of the heat and of the medians.", "An element's sites are numbered in the order in which the structure lists them.", "Wavevectors q are in the reciprocal axes of the conventional cell.", "The remaining notes are on the crystal's structure and ground state.", "The gap in r²SCAN is typically 20 to 30% too narrow, by our tests."], "values": {"conductivity_W_per_m_K": 4.3, "conductivity_by_axis_W_per_m_K": {"a": 4.4, "b": 3.4, "c": 5.8}, "principal_conductivities_W_per_m_K": [3.4, 3.8, 5.8], "isotopically_pure_conductivity_W_per_m_K": 4.3, "conductivity_in_100_nm_grains_W_per_m_K": 3.0, "conductivity_by_axis_within_one_100_nm_grain_W_per_m_K": {"a": 3.0, "b": 2.3, "c": 4.0}, "frequency_below_which_heat_is_carried_in_100_nm_grains_cm-1": {"50%": 71, "90%": 189}, "percent_of_heat_by_the_lowest_three_branches_in_100_nm_grains": 69, "lattice_thermal_diffusivity_mm2_per_s": 2.4, "isochoric_heat_capacity_MJ_per_m3_K": 1.8, "heat_carriers": {"median_free_path_nm": 36, "median_speed_km_per_s": 3.0, "median_lifetime_ps": 11, "percent_of_heat_capacity_that_carries_half_the_heat": 0.93}, "frequency_below_which_heat_is_carried_cm-1": {"50%": 57, "90%": 159}, "percent_of_heat_by_frequency_cm-1": {"0 to 50": 45, "50 to 100": 34, "100 to 150": 10, "150 to 200": 5, "200 to 250": 1, "250 to 300": 2, "over 300": 4}, "percent_of_heat_by_branch": {"1": 33, "2": 27, "3": 20, "4": 3, "5": 2, "6": 2, "7 to 30": 14}, "modes_that_carry_the_most_heat": [{"branch": 3, "at": "q = (1/5, 0, −1/9)", "equivalent_wavevectors": 2, "frequency_cm-1": 37, "speed_km_per_s": 5.8, "lifetime_ps": 32, "percent_of_heat": 2.0}, {"branch": 1, "at": "q = (0, 0, 1/9)", "equivalent_wavevectors": 2, "frequency_cm-1": 21, "speed_km_per_s": 3.5, "lifetime_ps": 80, "percent_of_heat": 1.8}, {"branch": 3, "at": "q = (1/5, 1/11, −1/9)", "equivalent_wavevectors": 4, "frequency_cm-1": 44, "speed_km_per_s": 5.5, "lifetime_ps": 19, "percent_of_heat": 1.7}, {"branch": 1, "at": "q = (1/5, 0, −1/9)", "equivalent_wavevectors": 2, "frequency_cm-1": 22, "speed_km_per_s": 3.4, "lifetime_ps": 77, "percent_of_heat": 1.7}, {"branch": 3, "at": "q = (0, 1/11, 0)", "equivalent_wavevectors": 2, "frequency_cm-1": 24, "speed_km_per_s": 5.1, "lifetime_ps": 48, "percent_of_heat": 1.7}, {"branch": 3, "at": "q = (0, 1/11, 1/9)", "equivalent_wavevectors": 4, "frequency_cm-1": 47, "speed_km_per_s": 6.0, "lifetime_ps": 15, "percent_of_heat": 1.6}, {"branch": 2, "at": "q = (1/5, 1/11, 0)", "equivalent_wavevectors": 4, "frequency_cm-1": 30, "speed_km_per_s": 3.5, "lifetime_ps": 42, "percent_of_heat": 1.5}, {"branch": 2, "at": "q = (1/5, 0, 0)", "equivalent_wavevectors": 2, "frequency_cm-1": 25, "speed_km_per_s": 3.6, "lifetime_ps": 62, "percent_of_heat": 1.5}], "heat_capacity_weighted_anharmonic_linewidth_percent_of_frequency": 2.1, "cubic_forces_at_classical_thermal_displacements_percent_of_harmonic": 23, "four_phonon_percent_of_heat_carrying_phonons_scattering": 20, "tunnelling_percent_of_conductivity": 5}, "structure": {"cell": {"a": 11.287, "b": 6.474, "c": 7.038, "beta": 121.57}, "sites": [["Al", "4a", 0, 0.0671, 0], ["Al", "4a", 0.1579, 0.4034, 0.4863], ["S", "4a", 0.0346, 0.4103, 0.1039], ["S", "4a", 0.1972, 0.0916, 0.6218], ["S", "4a", 0.3637, 0.423, 0.1167]], "relaxed_in": "r²SCAN", "starting_structure": "a calculated one from the Materials Project"}, "ground_state": {"method": "r²SCAN", "program": "dft", "energy_above_hull_meV_per_atom": 0, "magnetic_order": "none"}, "notes_on_the_results": {"notes": ["The direction of the lowest principal value lies along b.", "The conductivity would be 27% higher without four-phonon scattering, and 1% lower in the relaxation-time approximation.", "Our own correction for the longest sound waves, which phono3py's mesh samples poorly, gives 12% of the conductivity.", "The grains' walls are taken to scatter every phonon. The conductivity in grains includes 0.23 W/(m K) of tunnelling, which was calculated again with the walls' scattering added to the modes' widths. The values by axis within one grain include tunnelling.", "Tunnelling isn't calculated again for the mean values without four-phonon scattering and with one isotope of each element, but is held at 0.23 W/(m K).", "By the fitted force constants, the lowest optical mode at Γ is 87 cm⁻¹, with 86% of its kinetic energy on S (70% on S2 and 14% on S1) and 14% on Al; and the lowest mode of the waves that double the cell, at q = (1/2, 1/2, 0), is 61 cm⁻¹, with 64% of its kinetic energy on S (29% on S3 and 18% on S1) and 36% on Al (18% on Al1 and 18% on Al2). A mode can be low because its atoms are heavy, so these shares needn't show which atom is held most loosely.", "A separate calculation of its harmonic spectrum, by frozen waves, found no imaginary mode at its own wavevectors."]}, "run_times": {"this_property": ["Drawing of randomly displaced supercells: 2 s on 4 vCPUs (AMD EPYC).", "r²SCAN single point, 112 runs: from 4 s (50 atoms, 6 k-points) to 19 s (50 atoms, 12 k-points) on 16 vCPUs, summing to 14 min.", "r²SCAN single point, 34 runs (30 atoms): from 11 s (9 k-points) to 17 s (12 k-points) on 4 vCPUs (Intel Xeon), summing to 7.8 min.", "r²SCAN DFPT permittivity and Born charges with their ground state (10 atoms, 48 k-points, further k-points of its own for the field's response): 16 s on 16 vCPUs (Intel Xeon).", "phono3py and FourPhonon, phonon Boltzmann transport with three-phonon scattering and randomly sampled four-phonon processes, after a fit of force constants to given forces (10 atoms, 990 three-phonon q-points): 5.9 min on 16 vCPUs (AMD EPYC).", "Together these used 5.9 vCPU-hours."]}}